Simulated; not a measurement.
{"step": "CH3CH(CH2)NC(CH3)O* → CH3CH(CH)NC(CH3)O* + H*", "face": "Co(0001)", "about": "Part of a network of reactions for the thermal atomic layer deposition of Co on itself. The slab was cut from the crystal at rev-vdW-DF2's lattice (a = 2.478, c = 4.003 Å), and is 6.0 Å thick, with its lowest 50% of atoms held. It's a magnet in rev-vdW-DF2, with up to 1.7 μB on an atom, and the learned potentials that proposed its structures take no spin. In rev-vdW-DF2's tests of this slab with Cl, CO and an adatom, a finer k-mesh than the energies' moved an energy of adsorption by up to 0.02 eV (1.2%), a wider cell (where the site was the same) by 0.01 eV (0.7%), and more held layers by 0.02 eV (0.9%), where the percentages are of those energies' mean size. r²SCAN+rVV10 makes the clean slab a stronger magnet than rev-vdW-DF2 does (1.80 μB an atom against 1.67), and can stand apart on it: counted from CH₄ and H₂, it puts a C atom 0.67 eV higher, against at most 0.13 on the pure metals without spin.", "method": "Plane-wave PAW DFT in our DFT code. rev-vdW-DF2 made the structures and vibrations, from starts that learned potentials proposed, and r²SCAN+rVV10, optB88-vdW and RPBE are single points on those structures. optB88-vdW is close kin to rev-vdW-DF2, so their agreement shows little, and RPBE has no dispersion, so it binds large fragments too weakly. A star marks what is adsorbed. Each fragment is alone in its cell on a clean face, where a film that grows is crowded and rough. Energies are electronic, with no zero-point energy unless they say so. The slab is Co64, with its lowest 32 atoms held, in a cell of 0.85 nm² by 22.5 Å, with a dipole correction. Its k-mesh is 2×2 shifted for structures and 3×3 shifted for energies, which are extrapolated from a Gaussian smearing of 0.2 eV. Each energy had a search for lower electronic states. rev-vdW-DF2's also tested for a magnet, and the other methods have spin only where it found one. Wavenumbers are with the slab held still, so by the reduced mass the stretch of a bond to one of its atoms is too low, by up to about half where that atom is much the lighter. Reactants and products are each at their lowest found, and apart, from runs that aren't among those timed here. Atoms count as bonded within 1.22 times the sum of their covalent radii plus 0.1 Å, and hollows of different stacking aren't told apart.", "search": "The learned potential PET-MAD began 18 scans and 40 guesses with the bonds half made, and refined the lowest, which it also tried at 24 other places. Another learned potential climbed from 32 copies of the lowest tops. DFT tried 4 of the lowest paths, and a lower one may exist. Moves between sites and conformers are taken to be faster than the step. One calculator jumped between all these structures, which is the likely cause of any warning on its trajectory's energy.", "known_errors": ["Against 15 barriers of small molecules on Ru, Rh, Ir and NiAl, derived from measurements (three are those of functionals that match molecular beams, one of them RPBE), the mean absolute error was 0.41 eV (46% of the mean size) in rev-vdW-DF2, 0.50 (55%) in r²SCAN+rVV10, 0.35 (39%) in optB88-vdW and 0.16 (18%) in RPBE. On average rev-vdW-DF2 put the 7 from the gas 0.56 eV (77%) too low, the 5 splittings on the surface 0.29 eV (31%) too low and the 3 recombinations 0.28 eV (22%) too high. In rev-vdW-DF2, 29 differences between them of over 0.2 eV (0.87 on average) were 58% off, and 86% had the right sign. So rev-vdW-DF2 missed our pass mark (0.2 eV and 25%, with differences under 50% off and 85% right in sign). RPBE met it. Trends between faces are barely tested. No measured case had a halogen, a precursor or a large ligand, or was on Mo or a silicide.", "A random 162 steps were searched again on PET-MAD alone, about three times as hard and from another seed. In rev-vdW-DF2 its top was over 0.1 eV lower (about 14% of a typical barrier) in 24, and that much higher in 11. Only 10 of the lower ones were converged saddles that lead to the products, and those were at most 0.5 eV lower.", "As a test of the program alone, VASP made r²SCAN+rVV10 single points on the same structures for 1099 steps of smaller fragments without spin. Its barriers differed from our DFT code's by a mean 0.004 eV (0.6% of their mean size), and by at most 0.03."], "outcome": "The top is a saddle that was converged on DFT's forces, with a negative curvature along its mode. DFT relaxations from its two sides gave the structures before and after it. Those could stop at 0.05 eV/Å, so either may be a shelf and no true minimum.", "top_above_the_reactants_eV": {"rev-vdW-DF2": 0.47, "r²SCAN+rVV10": 0.66, "optB88-vdW": 0.53, "RPBE": 0.51, "range": "0.19 eV, 35% of their mean size (0.19 eV without RPBE)"}, "reaction_energy_eV": {"rev-vdW-DF2": -0.12, "r²SCAN+rVV10": 0.0, "optB88-vdW": -0.07, "RPBE": -0.08, "range": "0.12 eV, of values near zero (0.12 eV without RPBE)", "signs": "too near zero to tell"}, "rates": {"about": "By transition-state theory, at kT/h over the highest in free energy of the top and the two sides, with no tunnelling, diffusion or count of equivalent paths. Where two fragments meet, a constant is per site, and is to be multiplied by both coverages. The adsorbate's atoms vibrate harmonically on a rigid slab, with imaginary modes and those under 50 cm⁻¹ raised to that, which understates the entropy of what is loosely bound.", "°C": [200, 300, 400], "forward": {"rev-vdW-DF2_zero_point_change_to_the_top_eV": -0.13, "rev-vdW-DF2_prefactor_over_the_top_at_300_°C_per_s": "1.1e+13", "log10_rate_constant_per_s": {"rev-vdW-DF2": [9.3, 10.0, 10.5], "r²SCAN+rVV10": [7.4, 8.4, 9.2], "optB88-vdW": [8.8, 9.6, 10.2], "RPBE": [9.0, 9.7, 10.3], "range": [1.9, 1.6, 1.3], "range_without_RPBE": [1.9, 1.6, 1.3]}}, "backward": {"rev-vdW-DF2_zero_point_change_to_the_top_eV": 0.0, "rev-vdW-DF2_prefactor_over_the_top_at_300_°C_per_s": "6.4e+12", "log10_rate_constant_per_s": {"rev-vdW-DF2": [6.4, 7.6, 8.4], "r²SCAN+rVV10": [5.7, 7.0, 7.9], "optB88-vdW": [6.3, 7.5, 8.3], "RPBE": [6.5, 7.6, 8.5], "range": [0.8, 0.6, 0.6], "range_without_RPBE": [0.7, 0.6, 0.5]}}}, "in_rev-vdW-DF2": {"apart": {"CH3CH(CH2)NC(CH3)O*": "C to 2 Co; H to 1 Co; N to 2 Co; O to 1 Co", "CH3CH(CH)NC(CH3)O*": "C to 3 Co; N to 1 Co; O to 1 Co", "H*": "H to 3 Co"}, "along_the_path": {"before": {"eV_against_the_top_on_the_structures_mesh": -0.38, "parting_C1–H3_Å": 1.15, "bonded": "C to 2 Co; H to 1 Co; N to 1 Co; O to 1 Co"}, "top": {"eV_against_the_top_on_the_structures_mesh": 0.0, "parting_C1–H3_Å": 1.62, "bonded": "C to 3 Co; H to 1 Co; N to 1 Co; O to 1 Co"}, "after": {"eV_against_the_top_on_the_structures_mesh": -0.54, "parting_C1–H3_Å": 2.62, "bonded": "C to 3 Co; H to 3 Co; N to 1 Co; O to 1 Co"}}, "at_the_top": {"bonds_to_the_slab_Å": {"C1–Co(s)": [1.94, 2.01, 2.32], "H3–Co(s)": [1.52], "N10–Co(s)": [1.96], "O16–Co(s)": [1.94]}, "own_bonds_Å": {"C1–C4": 1.54, "C4–C6": 1.54, "C4–N10": 1.48, "N10–C11": 1.33, "C11–C12": 1.51, "C11–O16": 1.29}, "bader_charge_e": -0.96, "bader_charges_e": {"C1": -0.38, "C4": 0.35, "C6": 0.02, "N10": -1.12, "C11": 1.26, "C12": 0.02, "O16": -1.13}, "work_function_eV": {"clean": 5.21, "with_it": 3.95}, "d_band_centre_of_the_bonded_atoms_when_clean_eV": -1.39, "moment_of_the_cell_μB": {"clean": 106.89, "with_it": 105.61}, "largest_move_of_a_slab_atom_Å": 0.11, "wavenumbers_cm-1": "865i 59 90 99 127 144 160 219 241 254 285 347 410 423 507 545 560 583 628 819 886 919 947 1001 1008 1024 1044 1091 1186 1238 1277 1341 1347 1376 1397 1428 1435 1440 1458 1846 2750 2882 2943 2959 3010 3023 3027 3053", "structure_Å": "C1 0.00 0.00 1.52; H2 -0.84 0.52 2.05; H3 0.84 1.38 1.45; C4 0.76 -0.79 2.60; H5 0.00 -1.39 3.13; C6 1.46 0.15 3.59; H7 1.87 -0.40 4.45; H8 0.74 0.89 3.97; H9 2.27 0.68 3.08; N10 1.72 -1.70 1.94; C11 2.31 -2.70 2.61; C12 2.03 -3.02 4.05; H13 1.04 -2.68 4.39; H14 2.11 -4.11 4.18; H15 2.80 -2.56 4.69; O16 3.16 -3.47 2.03; Co(s) -0.35 -1.29 0.02; Co(s) -1.58 0.80 0.02; Co(s) 0.91 0.84 0.03; Co(s) 2.18 -1.33 0.07; Co(s) 3.42 -3.50 0.11"}}, "run_times": ["a search for a fragment's poses with the learned potential PET-MAD (80 atoms): 537 s on 16 vCPUs (AMD EPYC).", "a search for a step's saddles with the learned potential PET-MAD (80 atoms): 852 s on 16 vCPUs (Intel Xeon).", "rev-vdW-DF2 search for a saddle and its ends in our DFT code, with the learned potential PET-MAD choosing the steps, 2 runs (80 atoms): 592 to 1,686 s each on 16 vCPUs (AMD EPYC).", "rev-vdW-DF2 relaxation of a slab in our DFT code (64 atoms): 82 s on 16 vCPUs (Intel Xeon).", "rev-vdW-DF2 single point on a slab in our DFT code, with a search for lower electronic states, 3 runs (64 to 80 atoms): 138 to 294 s each on 16 vCPUs (AMD EPYC, Intel Xeon).", "r²SCAN+rVV10 single point on a slab in our DFT code, with a search for lower electronic states, 2 runs (64 to 80 atoms): 241 to 273 s each on 16 vCPUs (AMD EPYC).", "optB88-vdW single point on a slab in our DFT code, with a search for lower electronic states, 2 runs (64 to 80 atoms): 158 to 277 s each on 16 vCPUs (Intel Xeon).", "RPBE single point on a slab in our DFT code, with a search for lower electronic states, 2 runs (64 to 80 atoms): 124 to 145 s each on 16 vCPUs (AMD EPYC).", "searches for saddles and their ends with a learned potential, and not DFT (80 atoms): 23 s on one shared H100.", "rev-vdW-DF2 force constants of an adsorbate by finite differences in our DFT code, 3 runs (80 atoms): 738 to 1,830 s each on 16 vCPUs (AMD EPYC, Intel Xeon)."]}